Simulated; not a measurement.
{"formula": "Nd2CdGe2", "space_group": "P4/mbm", "property": "surface energy and work function", "of": {"face": "(1 0 0)", "terminations": ["Cd, with Ge at 0.89 Å beneath it as cut", "Ge, with Nd at 0.46 Å beneath it as cut"]}, "method": {"name": "r²SCAN on a slab", "program": "our DFT code", "known_error": "In our r²SCAN tests, work functions were 0.2 eV too low on average and up to 0.7 (37 faces of 16 crystals), and five elements' mean surface energies within 21% of measurement; compounds' are untested."}, "notes": ["The surface stress is rough: in our test on one face of a metal, it went from 0.8 to 1.9 N/m with the mesh and the thickness.", "The slab's two sides differ, so its energy and stress are their means, and any pair of numbers is in the order of the terminations.", "The slab is bare and stoichiometric. A learned potential (PET-OMat) chose its cut and starting positions, from which r²SCAN relaxed it, with its middle held. A reconstruction may have been missed, and no other thickness was tried.", "The remaining notes are on the crystal's structure and ground state.", "Nd is calculated as trivalent, with its 4f electrons held in the core, so their moment and levels are left out. Its PAW file is pslibrary's, regenerated with an added f projector that was set by agreement with VASP."], "values": {"mean_surface_energy_J_per_m2": 1.1, "work_function_eV": [4.07, 3.57], "mean_tensile_surface_stress_averaged_over_directions_N_per_m": 0.5, "outer_atoms_move_out_from_slab_middle_A": [{"Cd": -0.13}, {"Ge": -0.18}]}, "structure": {"cell": {"a": 7.492, "c": 4.344}, "sites": [["Nd", "4g", 0.1799, 0.6799, 0], ["Cd", "2b", 0, 0, 0.5], ["Ge", "4h", 0.3815, 0.8815, 0.5]], "relaxed_in": "r²SCAN", "starting_structure": "a calculated one from the Materials Project", "slab": {"atoms": 20, "thickness_A": 15.0, "surface_cell": {"a": 4.34, "b": 7.49, "gamma": 90.0}}}, "ground_state": {"method": "r²SCAN", "program": "our DFT code", "energy_above_hull_meV_per_atom": 0, "magnetic_order_without_4f_moments": "none"}, "notes_on_the_results": {"notes": ["The cut breaks 12.3 Nd–Cd (3.50 Å), 12.3 Nd–Ge (3.15 Å), 9.2 Nd–Nd (3.81 to 3.89 Å), 6.1 Cd–Ge (2.99 Å) and 3.1 Ge–Ge (2.51 Å) bonds per nm², for the two new faces together.", "Another cut of this face gives 1.1 J/m²."]}, "run_times": {"this_property": ["The learned potential PET-OMat, first guess at the structure, which DFT may not use (10 atoms): 7 s on 4 vCPUs (AMD EPYC).", "The learned potential PET-OMat, screening and relaxations of candidate slabs, 3 runs (at most 112 atoms): from 32 s (1 face) to 3.5 min (12 faces) on 16 vCPUs, summing to 4.9 min.", "Our DFT code, r²SCAN relaxation in a fixed cell, 5 runs (cell with vacuum): from 38 s (20 atoms, 45 k-points, 5 steps) to 1.8 min (30 atoms, 36 k-points, 5 steps) on 16 vCPUs, summing to 5.6 min.", "Our DFT code, r²SCAN single point, 9 runs: from 15 s (10 atoms, 936 k-points) to 74 s (20 atoms, 104 k-points, cell with vacuum) on 16 vCPUs, summing to 7.1 min.", "Together these used 4.7 vCPU-hours.", "These runs were for 5 cuts of its faces together."]}}